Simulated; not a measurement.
{"formula": "LiBr", "space_group": "Fm-3m", "property": "band gap under pressure", "method": {"name": "r²SCAN, from cells of slightly less and more volume with the shape and atoms relaxed, at 0 K", "program": "dft", "known_error": "In our tests of r²SCAN on nine mostly stiff crystals without moments, the gap's dE/d ln V was on average 1.0 eV from the measured one and its dE/dP 7 meV per GPa, though a soft crystal's error per GPa can be many times that."}, "notes": ["The remaining notes are on the crystal's structure and ground state.", "A real form can lie above another if it is made at high pressure or temperature. DFT can also misrank two forms, as r²SCAN puts rutile above anatase, and hcp Co above bcc.", "The gap of a halide in r²SCAN is typically 25 to 35% too narrow, by our tests."], "caution": "The crystal's structure or ground state is in some doubt; see the notes after the results.", "structure": {"cell": {"a": 5.48}, "sites": [["Li", "4a", 0, 0, 0], ["Br", "4b", 0.5, 0.5, 0.5]], "relaxed_in": "r²SCAN", "starting_structure": "a measured one from the Crystallography Open Database"}, "values": {"gap_slope_with_pressure_meV_per_GPa": 176, "gap_slope_with_log_volume_eV": -4.9, "least_direct_gap_slope_with_log_volume_eV": -4.91, "hydrostatic_bulk_modulus_GPa": 27.9}, "measured": ["The measured bulk modulus is 26.3 GPa, at 4.2 K (quoted by Doll and Stoll, arXiv:cond-mat/9801031, 1998).", "Crystals usually soften as they warm, so a modulus that is measured at room temperature tends to lie below the true one at 0 K.", "Measured: bulk modulus 23.8 GPa."], "ground_state": {"method": "r²SCAN", "program": "dft", "energy_above_hull_meV_per_atom": 7, "band_gap_eV": 5.87, "magnetic_order": "none"}, "notes_on_the_results": {"notes": ["With 2% less and more volume (steps of 0.02 in ln V), and the shape and atoms relaxed, the pressure changes by +0.58 and −0.53 GPa, which is a bulk modulus of 27.9 GPa.", "The r²SCAN gap changes by +100 meV when squeezed and by −96 meV when stretched, so dE/d ln V is −4.90 eV and dE/dP is 175.5 meV per GPa.", "The gap stays direct, so the least direct gap has nearly the same slope.", "The remaining notes are on the crystal's structure and ground state.", "The crystal lies 7 meV per atom above another structure of this formula, one from the Materials Project in space group P6_3mc.", "The competing phase LiBr in space group P6_3mc has its ions in tetrahedra, and isn't the usual form, which is rock salt."]}, "run_times": {"this_property": ["r²SCAN relaxation in a fixed cell, 3 runs (2 atoms, 1,024 k-points, 1 step): 6 s each on 4 vCPUs (AMD EPYC), summing to 18 s.", "r²SCAN single point with band energies, 3 runs (2 atoms, 6×6×6 k-mesh, bands at 33 k-points): 5 s each on 4 vCPUs (AMD EPYC), summing to 15 s.", "Together these used 2.2 vCPU-minutes."]}}